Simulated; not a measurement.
{"formula": "Ti2TaSn", "space_group": "Cmcm", "property": "orbital make-up of the electronic states", "method": {"name": "r²SCAN, with Löwdin's projections of the states", "program": "our DFT code", "known_error": "In our tests on 61 crystals, our DFT code and VASP agreed within 0.05 eV on a centre and 1 point on a share nine times in ten, but another choice of orbitals often changes a share by 10 to 60% of itself, and typically moves a centre by 0.1 eV, or by 0.3 for an early metal's d and 0.7 for a metal's p."}, "notes": ["Our DFT code projects the states on free atoms' orbitals, made orthogonal by Löwdin's method, and our own script averages over energy, so counts and shares are approximate.", "A shell's centre is the mean energy of the middle 80% of its filled states, over all its element's atoms, and its marks are the means around their 10% and 90% points. Its count includes its share of the bonds, so a formally empty shell has one too.", "Energies are from the Fermi level, and states are counted down to −17 eV. A shell may have gaps between its marks, so its centre is a mean and needn't be a level. Weight in a distant band can pull a mark far out, and the centre too.", "Densities of states are of both spins, and are converged to about 5%, except beside narrow peaks and in dips. Those at the Fermi level are averaged over about 0.1 eV, so beside a steep edge they take in its tail.", "The rest of the states lies in shells that aren't named, such as most elements' outer s, or in no orbital, as between the atoms. Most metals' empty p shells aren't projected on, so their neighbours' counts and shares take in part of that weight.", "These states are calculated without spin–orbit coupling, which would split Sn 5p and Ta 5d."], "caution": "The crystal's structure or ground state is in some doubt; see the notes after the results.", "values": {"filled_shells": {"Ti 3d": {"electrons_per_atom": 2.9, "centre_eV": -1.4, "lower_mark_eV": -3.7, "upper_mark_eV": -0.3}, "Ta 5d": {"electrons_per_atom": 4.2, "centre_eV": -1.5, "lower_mark_eV": -3.8, "upper_mark_eV": -0.4}, "Sn 5s": {"electrons_per_atom": 1.3, "centre_eV": -8.31, "lower_mark_eV": -9.4, "upper_mark_eV": -5.4}, "Sn 5p": {"electrons_per_atom": 3.2, "centre_eV": -3.16, "lower_mark_eV": -5.1, "upper_mark_eV": -1.2}}, "states_at_the_fermi_level_per_eV_per_atom": 0.86, "mean_states_per_eV_per_atom_in_ranges_from_the_fermi_level": {"−1.5 to 0 eV": 1.13, "−0.3 to 0 eV": 0.81, "0 to 0.3 eV": 0.73, "0 to 1.5 eV": 0.82}, "shares_at_the_fermi_level_percent": {"Ti 3d": 65, "Ta 5d": 25, "Sn 5p": 4, "the rest": 6}, "states_at_the_fermi_level_per_eV_per_atom_of_its_element": {"Ti 3d": 1.11, "Ta 5d": 0.84, "Sn 5s": 0.008, "Sn 5p": 0.15}}, "structure": {"cell": {"a": 6.264, "b": 9.669, "c": 4.726}, "sites": [["Ti", "8g", 0.2458, 0.1028, 0.25], ["Ta", "4c", 0, 0.3693, 0.25], ["Sn", "4c", 0, 0.8417, 0.25]], "relaxed_in": "r²SCAN", "starting_structure": "a calculated one, made by putting other elements into a structure from the Materials Project or the Crystallography Open Database and relaxing it with the learned potential PET-OMat"}, "ground_state": {"method": "r²SCAN", "program": "our DFT code", "energy_above_hull_meV_per_atom": 0, "magnetic_order": "none"}, "notes_on_the_results": {"notes": ["Within 1.5 eV of the Fermi level the density of states, per eV and atom and averaged over about 0.1 eV, is highest (1.77) at −1.00 eV. It stays above half of that from −1.28 to −0.28 eV. Within 1.5 eV of the Fermi level it is lowest (0.48) at the lower end of that range.", "The remaining notes are on the crystal's structure and ground state.", "Learned potentials relaxed some other structures of this formula and put them higher, and DFT didn't calculate them, so one may still be lower."]}, "run_times": {"this_property": ["Our DFT code, r²SCAN single point with density of states (8 atoms, 392 k-points, 2,366-point k-mesh for the density of states): 23 s on 16 vCPUs (AMD EPYC)."]}}